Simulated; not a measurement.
{"formula": "Na3RuH7", "space_group": "P4_2/mnm", "property": "refractive index and optical absorption", "method": {"name": "r²SCAN by independent particles, moved to HSE06's gap, without excitons, local fields, phonons or spin–orbit coupling", "program": "dft", "known_error": "In our tests on 54 crystals with direct gaps over 1.2 eV, it missed the refractive index measured below the gap by 3% on average, while Abbe numbers were about a quarter too high, and absorption near the edge was often only half the measured."}, "notes": ["If this gap lies between the filled and the empty d levels of Ru, excitations within that shell can absorb light far below it.", "The onsets share the error of HSE06's gap. In our tests on 13 compounds of Ru, Rh or Os without moments, to which it gave under 2.3 eV, HSE06's gap was always wider than the measured one, by 0.35 eV on average.", "Coordinates of k are in the reciprocal axes of the conventional cell.", "The remaining notes are on the crystal's structure and ground state.", "The gap in r²SCAN is typically 20 to 30% too narrow, by our tests."], "caution": "Some of these results are doubtful; see the notes after them.", "structure": {"cell": {"a": 9.477, "c": 5.244}, "sites": [["Na", "4f", 0.1158, 0.1158, 0], ["Na", "8i", 0.2003, 0.4663, 0], ["Ru", "4g", 0.2018, 0.7982, 0], ["H", "4g", 0.3248, 0.6752, 0], ["H", "8i", 0.0688, 0.6747, 0], ["H", "8j", 0.2577, 0.2577, 0.207], ["H", "8j", 0.3955, 0.3955, 0.3027]], "relaxed_in": "r²SCAN", "starting_structure": "a measured one, of the deuterated compound, from the Crystallography Open Database"}, "values": {"refractive_index_at_long_wavelengths": 1.8, "electronic_permittivity": 3.25, "refractive_index_at_589_nm": 1.85, "refractive_index_at_589_nm_by_polarisation": {"across c": 1.84, "along c": 1.85}, "birefringence_at_long_wavelengths": 0.015, "birefringence_at_589_nm": 0.012, "abbe_number": 28, "onset_of_direct_absorption_at_1_per_μm_eV": 4.87, "onset_above_band_gap_eV": 0.87, "onset_of_direct_absorption_at_10_per_μm_eV": 5.94, "direct_absorption_at_589_nm_per_μm": 0, "efficiency_of_an_ideal_solar_cell_0.5_μm_thick_by_direct_absorption_percent": 0.0}, "ground_state": {"method": "r²SCAN", "program": "dft", "energy_above_hull_meV_per_atom": 0, "magnetic_order": "none"}, "notes_on_the_results": {"notes": ["Every transition is moved up by 1.09 eV, which makes the least direct gap 4.00 eV, as in HSE06. That is also its band gap.", "The transition across r²SCAN's least direct gap, at a point near k = (0, 0, 0.28), is forbidden or nearly so: its Kane energy 2|p|²/m is under 0.01 eV. The first transition at that point whose mean Kane energy is 1 eV or more lies 2.02 eV higher.", "Direct absorption that is under 1 per μm, but can still matter in a thick piece, begins at the least direct gap of 4.00 eV.", "Some polarisation reaches 1 per μm at 4.15 eV, but from 4.56 to 4.84 eV none does, and only at 4.99 eV do they all. By axis, it is first reached at 4.15 eV across c and 4.99 eV along c. In between, the strongest absorption falls back to 0.87 per μm, at 4.75 eV.", "Up to 11 eV, the mean ε₂, smoothed, has peaks of 5.2 at 6.5 eV and 6.4 at 7.8 eV.", "A weaker band lies below the main absorption, and the onset at 1 per μm may be either's."]}, "run_times": {"this_property": ["HSE06 single point with band energies (44 atoms, 45 k-points, bands at 8 k-points): 47 s on 16 vCPUs (AMD EPYC).", "r²SCAN single point with independent-particle optics (44 atoms, 54 k-points, 131 empty bands): 8.2 min on 4 vCPUs (AMD EPYC).", "r²SCAN single point with independent-particle optics (44 atoms, 54 k-points, 1 k-point for the optics, 83 empty bands): 14 s on 16 vCPUs (AMD EPYC).", "Together these used 49 vCPU-minutes."]}}